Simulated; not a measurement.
{"formula": "BaAgScS3", "space_group": "Cmcm", "property": "band gap", "method": {"name": "HSE06, without phonons or spin–orbit coupling, but for the values that name the coupling", "program": "dft", "known_error": "In our tests on 80 compounds of Cu or Ag, HSE06 missed the measured gap by 0.35 eV on average, and was usually too narrow."}, "notes": ["Coordinates of k are in the reciprocal axes of the conventional cell."], "values": {"band_gap_eV": 2.17, "gap_type": "indirect", "valence_top_at": "Γ", "conduction_bottom_at": "zone-boundary point k = (0, 1, 0)", "least_direct_gap_eV": 2.38, "least_direct_gap_at": "zone-boundary point k = (0, 1, 0)", "band_gap_with_spin_orbit_eV": 2.16}, "structure": {"cell": {"a": 4.013, "b": 13.612, "c": 10.043}, "sites": [["Ag", "4c", 0, 0.4639, 0.25], ["Ba", "4c", 0, 0.7459, 0.25], ["Sc", "4a", 0, 0, 0], ["S", "4c", 0, 0.0724, 0.25], ["S", "8f", 0, 0.3714, 0.0402]], "relaxed_in": "r²SCAN", "starting_structure": "a calculated one from the Open Quantum Materials Database"}, "ground_state": {"method": "r²SCAN", "program": "dft", "energy_above_hull_meV_per_atom": 47, "band_gap_eV": 1.55, "magnetic_order": "none"}, "notes_on_the_results": {"notes": ["The gap with spin–orbit coupling is HSE06's, less the 0.01 eV that the coupling takes from the gap in r²SCAN on this structure."]}, "run_times": {"this_property": ["HSE06 single point with band energies (12 atoms, 48 k-points, bands at 1 k-point): 20 s on 16 vCPUs (AMD EPYC).", "r²SCAN+SOC single point with band energies (12 atoms, 48 k-points, with a search for the band edges over many further k-points): 14 s on 16 vCPUs (AMD EPYC).", "Together these used 9.1 vCPU-minutes.", "Of these, the runs added for a study of the band edges with spin–orbit coupling (methods run: r²SCAN+SOC) used 3.7 vCPU-minutes.", "A calculation may also rest on runs that weren't added for it."]}}